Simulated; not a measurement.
{"formula": "Mn2Ni5Al", "space_group": "Fmmm", "property": "magnetic ground state among collinear orders", "method": {"name": "r²SCAN", "program": "dft", "known_error": "On metals of V to Ni other than oxides and halides in our tests, it told rightly whether a magnet has a net moment or is an antiferromagnet in 82 of 96, made strong magnets' net moments 14% too large on average, and gave moments to 13 of 22 that have no magnetic order. Its competing phases and elements may have used any of our builds. Put on one zero, their energies agreed within 0.13 meV per atom in nine of ten, but about one magnetic run in fifty ended in another state."}, "notes": ["The moments are spins alone, and a site's is that within a sphere whose radius is about 0.4 of its atom's shortest bond.", "A label such as Ni1 counts that element's sites, in the structure's order.", "Plain r²SCAN's moments in the antiferromagnetic metals that we tested were about right where the measured ones are large, but 1 to 2 μB too high where those are about 2 μB or less. Plain r²SCAN also gives moments, small or large, to many metals that have no magnetic order."], "caution": "Some of these results are doubtful; see the notes after them.", "structure": {"cell": {"a": 5.151, "b": 6.819, "c": 10.448}, "sites": [["Mn", "8i", 0, 0, 0.243], ["Ni", "4a", 0, 0, 0], ["Ni", "16j", 0.25, 0.25, 0.1229], ["Al", "4b", 0, 0, 0.5]], "relaxed_in": "r²SCAN", "starting_structure": "a calculated one from the Alexandria database"}, "values": {"magnetic_order": "antiferromagnetic", "kind_of_order_is_decided_in_this_method": true, "net_moment_μB_per_formula_unit": 0.0, "site_moments_μB": {"Mn": [3.55, -3.55], "Ni1": [0.66, -0.66]}, "list_of_orders": [{"order": "the ground state's order (spins opposed in all of the Mn–Mn pairs at 2.58 Å, none at 3.41 Å and none at 5.08 Å)", "energy_meV_per_magnetic_atom": -46}, {"order": "spins opposed in half of the Mn–Mn pairs at 2.58 Å, none at 3.41 Å and none at 5.08 Å", "energy_meV_per_magnetic_atom": -5.6}, {"order": "parallel spins", "energy_meV_per_magnetic_atom": 0}, {"order": "spins opposed in all of the Mn–Mn pairs at 2.58 Å, none at 3.41 Å and all at 5.08 Å, with much smaller moments on Ni", "energy_meV_per_magnetic_atom": 13.5}]}, "ground_state": {"method": "r²SCAN", "program": "dft", "energy_above_hull_meV_per_atom": 50}, "notes_on_the_results": {"notes": ["By their coarse meshes of k-points, the list's energies can be several meV off.", "The crystal's relaxation began in space group I4/mmm with 8 atoms in the primitive cell, and didn't keep that symmetry.", "Spins are parallel out to 2.54 Å, and opposed in all of the Mn–Mn pairs at 2.58 Å and in none at 3.41 Å. The spins form alternating (100) layers, 2.6 Å apart. In the usual tetragonal axes of the undistorted crystal, they are (110) layers.", "This is the lowest state found from 31 collinear starts. The list's distances and energies, per magnetic atom, are from rougher runs with fewer k-points, on one structure close to the final one. With the two compared states relaxed and with the full k-points, this state lies 15.6 meV per magnetic atom below parallel spins. In the list, the lowest state with parallel spins has a net 9.6 μB per formula unit, and the compared run has 10.0. The list leaves out further states, from +42 up. The atoms that count as magnetic here are all of the Mn and 1/5 of the Ni.", "Parallel spins gain 23 meV per magnetic atom by a distortion that changes the crystal's symmetry, to which an opposed order led, and the comparison allows for that."]}}